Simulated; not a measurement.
{"formula": "Cs2TlVSe4", "space_group": "I-42m", "property": "spin–orbit splittings at the band edges", "method": {"name": "r²SCAN with spin–orbit coupling", "program": "dft", "known_error": "In our tests on 11 semiconductors with no atom heavier than tellurium, r²SCAN's split-off energies were typically 5% under the measured ones (in Carrier and Wei, arXiv:cond-mat/0403409), while its gaps are usually too narrow, and its spin splittings have had only one test against measurement (Sakano et al., arXiv:1205.3005)."}, "notes": ["The bands, and so the gap, were made self-consistent with spin–orbit coupling, with no atom moved.", "Coordinates of k are in the reciprocal axes of the conventional cell.", "The remaining notes are on the crystal's structure and ground state.", "The gap in r²SCAN+rVV10 is typically 20 to 30% too narrow, by our tests."], "structure": {"cell": {"a": 8.472, "c": 7.696}, "sites": [["Cs", "4c", 0, 0.5, 0], ["Tl", "2a", 0, 0, 0], ["V", "2b", 0, 0, 0.5], ["Se", "8i", 0.1513, 0.1513, 0.3189]], "relaxed_in": "r²SCAN+rVV10", "starting_structure": "a calculated one from the Open Quantum Materials Database"}, "values": {"r²SCAN_gap_without_the_coupling_eV": 1.77, "r²SCAN_gap_with_the_coupling_eV": 1.76, "valence_top_at": "near k = (0.5, 0.17, 0.5)", "conduction_bottom_at": "zone-boundary point k = (1, 0, 0)", "valence_spin_splitting_meV": 9, "valence_spin_splitting_coefficient_α_eV_Å": 0.11, "conduction_spin_splitting_meV": 0, "conduction_spin_splitting_coefficient_α_eV_Å": "under 0.05"}, "ground_state": {"method": "r²SCAN+rVV10", "program": "dft", "energy_above_hull_meV_per_atom": 33, "magnetic_order": "none"}, "notes_on_the_results": {"notes": ["Without the coupling, neither edge is a threefold level that lies clear of the other bands, so no split-off energy is given.", "Spins at the valence edge: the band's two branches lie 8.9 meV apart. The edge lies 0.124 Å⁻¹ from the zone-boundary point k = (0.5, 0, 0.5), where time reversal makes them meet, and 1.2 meV higher than the band there. Near that point they part by 2αk, with a linear coefficient α of 0.11 eV Å roughly along [2 0 3], 0.07 along [1 0 −1], and under 0.05 at right angles to both. The edge was found in a direction in which α is under 0.05 eV Å. The spins point towards the point or away from it, in a radial pattern, one way where k lies along [1 0 3] and the other way where it lies across that. Their component along any one axis makes up at most 65% of their squared length, with each direction of k weighted by its splitting squared. Rashba's pattern makes up 3% of the spins' squared length, with the same weights.", "Spins at the conduction edge: the band's two branches lie within 1 meV of each other. Near the zone-boundary point k = (1, 0, 0) they have no splitting that is linear in k, or one with a coefficient under 0.05 eV Å. The fit gives about 0.017, which is too small to be resolved here."]}, "run_times": {"this_property": ["r²SCAN single point, 2 runs (8 atoms): 15 s (32 k-points) and 20 s (192 k-points) on 4 vCPUs (Intel Xeon).", "r²SCAN single point with band energies, 2 runs (8 atoms, 32 k-points): 25 s (bands at 36 k-points) and 35 s (bands at 38 k-points) on 4 vCPUs (Intel Xeon).", "r²SCAN+SOC single point with band energies (8 atoms, 32 k-points, with a search for the band edges over many further k-points): 30 s on 16 vCPUs (Intel Xeon).", "Together these used 14 vCPU-minutes."]}}